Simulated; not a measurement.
{"material": "amorphous Ti₄₀Nb₁₁Bi₈Te₄₁ oxide", "nominal_atomic_percent": {"Bi": 2.65, "Nb": 3.65, "O": 66.83, "Te": 13.6, "Ti": 13.27}, "how_its_cells_were_made": "The learned potential PET-MAD-S 1.6 cooled 6 melts of about 98 atoms (starting temperature 3000 to 3500 K) at 66 to 76 K/ps, with its pressure corrected to DFT's, to 45% of their starting temperature, and then to 300 K in a few ps. VASP, in r²SCAN+rVV10 without spin, then relaxed each glass's atoms and volume at 0 K. Springs kept the hot anions from pairing. So fast a quench leaves more disorder than a real glass has, and the composition may really crystallise or unmix.", "cell": "Number 4 of 6. One cell's values scatter about the glass's.", "atoms_in_the_cell": {"Bi": 3, "Nb": 3, "O": 66, "Te": 14, "Ti": 13}, "structure": {"method": "A learned potential's quench, last relaxed in r²SCAN+rVV10 by our DFT code.", "cubic_cell_side_angstrom": 11.238, "positions_angstrom": {"Bi": [[9.31, 5.42, 5.33], [9.25, 9.13, 4.02], [6.34, 0.34, 6.89]], "Nb": [[6.29, 0.84, 2.91], [8.09, 7.66, 7.47], [0.37, 3.94, 1.87]], "O": [[7.72, 7.88, 2.51], [8.4, 1.42, 6.45], [8.83, 10.62, 9.65], [11.03, 9.87, 10.88], [8.45, 7.88, 5.59], [8.96, 8.03, 9.13], [7.97, 3.39, 4.51], [4.37, 0.38, 2.83], [2.69, 5.68, 8.0], [5.16, 5.46, 3.75], [5.11, 9.78, 7.41], [0.41, 5.33, 0.68], [5.44, 2.68, 3.47], [5.42, 4.54, 1.13], [4.39, 6.79, 6.08], [0.9, 2.04, 1.5], [1.0, 7.1, 9.87], [3.95, 2.25, 0.85], [2.51, 6.51, 4.19], [2.05, 11.22, 1.84], [10.7, 9.25, 7.41], [9.9, 7.68, 0.58], [7.91, 4.3, 0.45], [4.04, 9.6, 4.97], [9.92, 7.06, 3.29], [6.35, 7.32, 7.89], [1.34, 11.23, 7.23], [11.23, 6.33, 5.64], [7.77, 1.89, 10.31], [7.93, 9.56, 0.42], [7.21, 2.28, 1.85], [7.26, 6.81, 0.26], [2.73, 1.8, 4.03], [0.24, 4.76, 8.57], [2.76, 2.56, 8.25], [11.1, 10.28, 2.37], [9.85, 3.36, 1.99], [7.97, 9.99, 7.12], [3.82, 8.02, 8.45], [0.3, 4.85, 3.5], [2.17, 8.82, 0.21], [10.17, 3.67, 6.26], [6.71, 10.01, 3.22], [10.22, 3.2, 10.42], [0.33, 8.7, 4.45], [5.7, 0.49, 4.89], [3.61, 10.41, 9.78], [1.77, 10.75, 4.61], [6.13, 11.06, 9.45], [8.09, 0.72, 3.8], [5.15, 2.99, 9.74], [4.98, 5.83, 9.9], [2.65, 3.74, 10.56], [9.71, 0.9, 0.74], [10.25, 10.86, 5.57], [2.48, 3.83, 2.24], [3.05, 6.13, 0.74], [1.43, 0.4, 10.59], [3.63, 0.99, 6.38], [2.07, 8.59, 6.57], [0.09, 2.03, 8.07], [5.22, 4.61, 7.35], [1.04, 7.49, 2.21], [8.79, 5.95, 7.35], [6.34, 11.21, 1.07], [7.28, 4.64, 9.22]], "Te": [[3.78, 5.34, 4.94], [10.13, 3.44, 8.29], [9.18, 1.95, 4.77], [8.86, 6.56, 1.63], [1.58, 9.63, 2.97], [9.67, 10.9, 7.44], [3.41, 2.06, 10.11], [1.64, 9.83, 9.94], [6.61, 3.94, 2.73], [1.84, 1.79, 6.82], [6.29, 3.41, 8.29], [5.08, 9.33, 9.31], [6.45, 9.14, 1.59], [0.98, 6.46, 8.12]], "Ti": [[2.77, 1.68, 2.25], [0.16, 0.31, 0.89], [7.49, 0.18, 10.65], [6.57, 5.26, 10.93], [1.5, 6.99, 0.53], [3.88, 8.59, 6.38], [4.52, 6.22, 8.27], [3.76, 0.29, 4.66], [0.8, 9.8, 6.06], [3.53, 4.36, 0.86], [0.62, 6.65, 3.97], [9.41, 9.05, 10.55], [9.0, 2.72, 0.34]]}}, "density": {"method": "The volume that VASP's r²SCAN+rVV10 gave after the learned potential's quench.", "known_error": "It was 4% from the measured density (root mean square) in 45 oxide glasses and dense films.", "g_per_cm3": 5.11}, "thermal_conductivity": {"method": "Calculated by the harmonic theory of Allen and Feldman, in r²SCAN+rVV10 without spin, by our plane-wave PAW DFT code. That relaxed the cell's atoms again at its volume, to 0.003 eV/Å, and found its force constants by perturbation theory, at 500 eV and Γ. They were interpolated to 4×4×4 wavevectors, with the long-ranged forces of the Born charges. A mode's diffusivity sums its couplings to the others by the heat flux, and we gave that sum's delta function a Gaussian's standard deviation of 1.1 meV, which is four spacings of the lower half of the modes. The modes have Bose–Einstein statistics, and the structure is frozen at every temperature. Anharmonicity, the long free paths of sound waves, any electrons' heat and a film's interfaces are left out.", "known_error": "It usually reads low, and it failed its check on films. For about 55 bulk oxide glasses at room temperature, it gave a median 0.8 of the measured value, and 0.65 to 1.1 for eight in ten. About a quarter of those were measured as diffusivities, which we multiplied by our own heat capacities. For 19 oxide and nitride films the median was 0.8 too, but that range was 0.5 to 1.6, and it predicted the changes between one laboratory's films no better than assuming none. In–Zn and In–Ga–Zn oxides read 0.45 to 0.75, and no oxide of Hf or Zr could be checked. Other temperatures are nearly unchecked, and the cold values can be much lower still, as Si₃N₄'s was at 100 K.", "at_300_k_w_per_m_k": 0.677, "along_x_y_and_z_at_300_k_w_per_m_k": [0.693, 0.681, 0.657], "by_temperature_w_per_m_k": {"100 K": 0.334, "150 K": 0.463, "200 K": 0.558, "250 K": 0.627, "300 K": 0.677, "400 K": 0.741, "500 K": 0.777, "600 K": 0.799}}, "dielectric_response": {"method": "Perturbation theory in r²SCAN+rVV10 by our DFT code, on a shifted 2×2×2 mesh, with the ions' part from the harmonic modes at Γ. One soft mode can dominate that part in a cell.", "known_error": "These weren't themselves checked against measurements. In 356 oxide cells both constants were a median 2% above those of a method in VASP, whose static constant erred by about 25% against measured oxides. That one was 1.6 to 1.8 times too high for five of nine films with much La or Zr, and only 0.4 to 0.6 of the four highest measured constants, those of Nb₂O₅, SrTa₂O₆, LaLuO₃ and a bismuth borate.", "electronic_dielectric_constant": 4.91, "static_dielectric_constant": 26.1, "mean_born_charges_e": {"Bi": 4.38, "Nb": 6.03, "O": -2.46, "Te": 4.51, "Ti": 5.21}}, "run_times": ["r²SCAN+rVV10 relaxation, perturbation theory with a field and Allen–Feldman sums in our DFT code (99 atoms): 733 s on 16 vCPUs (AMD EPYC)."]}